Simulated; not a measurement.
{"formula": "V2FePt8", "space_group": "C2/m", "property": "plasma frequency and Fermi velocity", "method": {"name": "r²SCAN", "program": "The DFT code and BoltzTraP2 26.3.1", "known_error": "In our tests on 28 metals, its plasma frequencies missed the measured ones by 13% in the median and were mostly too high, most of all in the magnets Fe and FeSn, at 1.7 and 2.6 times the measured."}, "notes": ["BoltzTraP2 interpolated the bands from 7352 irreducible k-points. The sums over the Fermi surface are at 300 K, without spin–orbit coupling. The plasma frequency is Drude's, unscreened. All electrons are taken to have one mean free path λ, which isn't calculated. Correlations that make electrons heavier are left out.", "These are the figures of the magnetic order that is given, and can change much with that order.", "The remaining notes are on the crystal's structure and ground state.", "r²SCAN puts the magnetic metals Cr, Fe and Co too low in energy beside many of their compounds, so one that has been made can seem unstable, most of all where that element is among its competing phases.", "r²SCAN can give a metal moments that are too large, or that the real one lacks, and can choose the wrong order."], "caution": "The crystal's structure or ground state is in some doubt; see the notes after the results.", "structure": {"cell": {"a": 13.98, "b": 3.9, "c": 6.164, "beta": 105.61}, "sites": [["V", "4i", 0.2768, 0, 0.3535], ["Fe", "2a", 0, 0, 0], ["Pt", "4i", 0.0992, 0, 0.4556], ["Pt", "4i", 0.1804, 0, 0.9177], ["Pt", "4i", 0.3561, 0, 0.8006], ["Pt", "4i", 0.4547, 0, 0.2669]], "relaxed_in": "r²SCAN", "starting_structure": "a calculated one from the Alexandria database"}, "values": {"plasma_frequency_eV": 3.22, "rms_fermi_velocity_1e5_m_per_s": 2.7, "resistivity_times_mean_free_path_1e-16_ohm_m2": 14.3, "lowest_plasma_frequency_eV": 2.69, "highest_plasma_frequency_eV": 3.59, "resistivity_times_mean_free_path_along_best_axis_1e-16_ohm_m2": 11.4, "resistivity_times_mean_free_path_along_worst_axis_1e-16_ohm_m2": 20.6, "spin_polarisation_of_current_percent": 11}, "ground_state": {"method": "r²SCAN", "program": "dft", "energy_above_hull_meV_per_atom": 48, "magnetic_order": "ferrimagnetic", "kind_of_order_is_decided_in_this_method": false}, "notes_on_the_results": {"notes": ["The plasma frequency is 3.59 eV along b, 3.32 at 7° from c and 2.69 at 7° from the normal to the bc plane, with a root mean square of 3.22.", "The resistivity times λ is 11.4 × 10⁻¹⁶ Ω m² along b, 13.6 at 6° from c and 20.6 at 6° from the normal to the bc plane, with a harmonic mean of 14.3.", "The mean plasma frequency is 2.40 eV for the majority spin and 2.15 eV for the minority spin, which add in squares. In these sums the two spins have 0.26 and 0.54 states per eV and atom, with root-mean-square velocities of 3.52 and 2.19 × 10⁵ m/s. With one relaxation time, the current's spin polarisation is 11%, in favour of the majority spin.", "The remaining notes are on the crystal's structure and ground state.", "The magnetic order is undecided, since the lowest states are too close to rank with confidence."]}, "run_times": {"this_property": ["r²SCAN single point with band energies, 30 runs (11 atoms, 588 k-points, spin-polarised): from 32 s (bands at 459 k-points) to 78 s (bands at 473 k-points) on 16 vCPUs (AMD EPYC), summing to 27 min.", "BoltzTraP2, band interpolation and Boltzmann transport, 4 runs (11 atoms): from 8 s (15 bands, 128 irreducible k-points) to 61 s (17 bands, 2,740 irreducible k-points) on 4 vCPUs (AMD EPYC), summing to 89 s.", "BoltzTraP2, band interpolation and Boltzmann transport (11 atoms, 17 bands, 7,352 irreducible k-points): 2.2 min on 32 vCPUs (Intel Xeon).", "Together these used 8.4 vCPU-hours."]}}